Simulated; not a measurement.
{"material": "amorphous SiO₂/largely crystalline HfO₂ with an oxide layer of Li, at 3.6×10¹⁴ cations/cm²", "family": "thinner and thicker dipole layers between amorphous silica and largely crystalline hafnia", "design": {"dopant": "Li", "codopant": null, "share": 50, "cations": 4}, "added_cations_1e14_per_cm2": {"Li": 3.63}, "method": "Learned potentials made this structure. NEP89 quenched the two films, and PET-MAD relaxed them, and then, with every mass set to 25 u, melted the middle of the stack at 5000 K, held it at 3200 K for 4.5 ps, cooled it to 1400 K in 9 ps and then to 100 K, and relaxed it. r²SCAN at 500 eV (PAW, Γ point, dipole correction) then relaxed it for up to 12 steps, towards 0.12 eV/Å. Atoms tagged 0 stayed where the potentials put them, and those tagged 2 moved as one body. The undoped stacks' and crystalline oxides' values were calculated beforehand in the DFT code, with the same PAW files. A threshold shift is the vacuum step of a blank, which is the same stack with a layer of HfO₂, less this stack's. The blank's layer has as many cations as this one. What HSE06 adds to the blank is taken from a blank with eight. No cell was tested for whether bonds still join the silica to the hafnia.", "check_against_measurements": "At this dose the method failed its check. With La, Al and Y, mean shifts from the blank were 0.165 V off, where predicting no shift gives 0.166, though the three came out in the measured order. From the stack with no layer, which wasn't the check's zero, they were 0.05 V off. The measured values were interpolated or scaled from other doses, and the other elements and quantities are unchecked at this one. No measured shift was compared for Li.", "limits": "There is no silicon channel, gate metal or fixed charge, and the layer was put at the interface by hand. The potentials have no explicit long-range electrostatics. PET-MAD's energies favour large dipoles more than r²SCAN's do, so it probably exaggerates differences between layers. The slab's free faces can set its gap. The melt's height is fixed by an assumed volume for each oxide, which the added thickness mostly repeats.", "note": "This is one small glass. Its step scatters from glass to glass by 0.6 to 1.2 V, depending on the layer, so only the mean of many is a prediction. A state's shares are as the DFT code divides it among the atoms, and another division would give other shares.", "zero_of_the_shifts": "The blank only adds HfO₂ to HfO₂, which should shift nothing, yet its vacuum step lies 0.21 ± 0.05 V from that of the stack with no layer, for an unknown cause. So the zero of these shifts is unsure by about that much, and those from the blank were mostly more negative than the measured ones.", "threshold_shift_of_all_cells_V": {"mean": -0.721, "standard_error": 0.085, "cells": 127, "mean_from_the_stack_with_no_layer": -0.509}, "r2SCAN": {"vacuum_step_hafnia_less_silica_eV": 0.911, "slab_gap_eV": 4.238, "highest_filled_state_shares": {"Si": 0.0, "O": 0.95, "Hf": 0.04, "Li": 0.0}, "lowest_empty_state_shares": {"Si": 0.25, "O": 0.64, "Hf": 0.05, "Li": 0.05}, "threshold_shift_V": -1.41, "largest_force_left_eV_per_angstrom": 0.105, "dopants": {"Li": {"effective_coordination_number": 2.89, "oxygen_bond_angstrom": 1.935, "share_of_its_oxygens_on_Si": 0.58, "share_of_its_oxygens_on_Hf": 0.75}}, "Si_O_Si_bridges": 42, "oxygens_on_one_Si": 12, "O_O_bonds": 0}, "structure_from_the_learned_potentials": {"cell_angstrom": [10.5, 10.5, 28.0], "elements": "Si O O Si Si Si Si O O Si Si O Si O O O O O O Si O O Si O O O O Si O Si O Si O O O O O O Si O O O Si O Si O Si Si O Si O Si Si O O Si O O O O O O O Si O Si O O O O O O O O O O Hf O O O O O O Hf Hf O Hf Hf Hf Hf O Hf O O Hf Hf Hf O O O O O O Hf Hf O O O O O O O Hf O O Hf O O O O O Hf O Hf O O O O O O O Hf O Hf O Hf Hf O O O Hf O Hf Hf O Li Li Li Li O", "tags": "111001111100101010001101100110101000101010111000011100101001101101110101111211211211111112111211211121221121112122111221211122121221121121112211111111", "positions_angstrom": [[2.414, 1.984, 14.73], [3.416, 5.093, 10.409], [3.12, 8.241, 11.379], [3.596, 3.694, 6.658], [5.059, 10.08, 8.478], [6.333, 2.745, 12.102], [1.722, 8.313, 12.286], [9.554, 0.588, 12.322], [9.91, 0.61, 15.53], [3.105, 9.448, 14.744], [6.963, 6.134, 8.246], [6.933, 4.547, 8.536], [9.674, 9.885, 11.223], [4.485, 0.013, 5.268], [8.98, 3.221, 15.52], [4.47, 0.942, 7.782], [2.529, 0.431, 15.299], [0.477, 1.61, 7.925], [4.698, 9.013, 7.33], [1.615, 8.083, 7.117], [6.772, 7.419, 12.627], [10.189, 5.984, 9.424], [4.222, 6.594, 6.611], [9.036, 3.77, 10.163], [6.531, 2.834, 10.517], [10.227, 4.294, 7.267], [6.672, 10.283, 8.645], [4.222, 9.432, 11.107], [4.717, 2.716, 12.449], [5.058, 1.201, 6.265], [0.332, 5.134, 14.399], [3.952, 9.093, 5.867], [9.976, 0.084, 9.767], [4.401, 7.62, 5.33], [2.312, 8.982, 5.908], [0.42, 6.954, 7.045], [2.099, 9.292, 13.482], [8.428, 6.353, 7.543], [3.046, 3.821, 9.585], [5.656, 6.439, 7.354], [0.481, 8.924, 11.478], [4.059, 3.789, 8.206], [3.442, 1.808, 11.913], [3.109, 2.38, 10.455], [7.597, 3.398, 9.446], [4.502, 2.638, 5.814], [7.608, 0.792, 7.746], [0.862, 3.185, 7.742], [8.03, 2.126, 8.617], [7.037, 7.962, 11.108], [2.34, 8.612, 15.923], [9.834, 5.104, 10.738], [9.959, 5.845, 7.784], [2.048, 3.235, 6.642], [9.164, 9.884, 17.814], [10.395, 0.1, 8.179], [6.93, 6.996, 9.719], [1.39, 3.783, 9.169], [3.802, 5.15, 6.01], [3.939, 9.817, 9.582], [3.983, 0.276, 11.954], [8.996, 0.065, 7.317], [0.577, 4.66, 11.683], [8.091, 4.866, 12.97], [0.916, 9.347, 7.918], [1.259, 5.235, 13.095], [7.032, 1.556, 12.86], [5.739, 8.963, 11.031], [6.688, 1.162, 6.43], [1.388, 6.858, 12.838], [2.917, 7.122, 7.526], [8.729, 5.773, 11.747], [7.338, 1.283, 15.422], [1.378, 3.7, 18.135], [9.298, 5.534, 17.088], [6.815, 0.245, 22.732], [7.698, 4.674, 16.156], [7.173, 8.93, 15.697], [8.745, 6.021, 21.092], [9.233, 7.483, 18.931], [3.794, 2.762, 15.154], [10.009, 3.981, 20.351], [7.874, 5.696, 14.324], [8.562, 1.226, 17.034], [8.476, 7.943, 16.983], [6.508, 4.326, 12.626], [0.347, 4.253, 16.378], [5.585, 6.257, 18.035], [0.303, 2.349, 19.354], [5.343, 5.822, 21.602], [5.054, 0.41, 16.41], [5.694, 2.262, 19.805], [6.085, 3.665, 15.189], [3.656, 9.413, 21.56], [5.338, 9.603, 17.854], [10.39, 5.938, 19.796], [7.682, 7.6, 20.386], [2.717, 4.61, 13.333], [8.89, 3.442, 12.908], [1.139, 8.415, 18.212], [6.728, 4.823, 22.576], [4.778, 6.148, 14.61], [0.448, 7.522, 20.856], [5.575, 9.864, 21.542], [5.392, 2.382, 16.634], [6.784, 8.235, 18.551], [7.489, 2.688, 20.642], [6.351, 6.053, 19.867], [2.325, 1.879, 13.076], [3.776, 5.41, 17.899], [2.067, 2.484, 20.477], [3.733, 7.556, 19.31], [2.82, 0.556, 20.304], [6.141, 7.892, 21.712], [4.636, 7.91, 16.976], [8.75, 1.701, 14.041], [4.266, 2.636, 18.344], [6.461, 0.277, 19.925], [4.701, 4.108, 20.579], [6.349, 4.367, 17.638], [3.589, 6.553, 22.104], [3.015, 4.098, 19.326], [1.18, 2.7, 15.374], [0.675, 9.857, 16.651], [8.624, 9.279, 21.003], [9.968, 0.813, 20.447], [0.979, 0.573, 18.333], [8.98, 2.408, 22.681], [10.073, 8.291, 15.913], [1.916, 5.647, 20.069], [4.536, 1.299, 21.128], [2.668, 7.252, 17.506], [6.903, 6.591, 16.429], [8.258, 0.937, 21.562], [1.464, 5.942, 16.648], [10.312, 9.348, 19.698], [8.382, 4.064, 21.777], [9.519, 2.699, 17.874], [3.851, 10.316, 18.826], [6.787, 1.734, 17.974], [2.539, 7.68, 20.86], [1.534, 9.611, 20.608], [4.587, 4.348, 13.968], [6.15, 7.554, 14.557], [4.629, 9.066, 14.353], [3.282, 6.768, 9.971], [9.893, 2.356, 11.394], [0.607, 6.907, 15.2], [6.149, 10.42, 14.966], [8.385, 8.885, 11.073]]}, "structure_after_r2SCAN": {"cell_angstrom": [10.5, 10.5, 28.0], "elements": "Si O O Si Si Si Si O O Si Si O Si O O O O O O Si O O Si O O O O Si O Si O Si O O O O O O Si O O O Si O Si O Si Si O Si O Si Si O O Si O O O O O O O Si O Si O O O O O O O O O O Hf O O O O O O Hf Hf O Hf Hf Hf Hf O Hf O O Hf Hf Hf O O O O O O Hf Hf O O O O O O O Hf O O Hf O O O O O Hf O Hf O O O O O O O Hf O Hf O Hf Hf O O O Hf O Hf Hf O Li Li Li Li O", "tags": "111001111100101010001101100110101000101010111000011100101001101101110101111211211211111112111211211121221121112122111221211122121221121121112211111111", "positions_angstrom": [[2.352, 1.862, 14.58], [3.431, 5.055, 10.414], [3.121, 8.174, 11.3], [3.596, 3.694, 6.658], [5.059, 10.08, 8.478], [6.367, 2.679, 12.062], [1.729, 8.24, 12.204], [9.612, 0.517, 12.297], [9.822, 0.383, 15.467], [3.118, 9.384, 14.662], [6.963, 6.134, 8.246], [6.933, 4.547, 8.536], [9.687, 9.822, 11.2], [4.485, 0.013, 5.268], [9.048, 3.134, 15.401], [4.47, 0.942, 7.782], [2.446, 0.331, 15.174], [0.477, 1.61, 7.925], [4.698, 9.013, 7.33], [1.615, 8.083, 7.117], [6.78, 7.4, 12.685], [10.194, 5.992, 9.411], [4.222, 6.594, 6.611], [9.027, 3.769, 10.112], [6.508, 2.796, 10.471], [10.227, 4.294, 7.267], [6.672, 10.283, 8.645], [4.237, 9.361, 11.088], [4.74, 2.635, 12.389], [5.058, 1.201, 6.265], [0.303, 5.049, 14.231], [3.952, 9.093, 5.867], [9.963, 0.052, 9.752], [4.401, 7.62, 5.33], [2.312, 8.982, 5.908], [0.42, 6.954, 7.045], [2.105, 9.216, 13.394], [8.428, 6.353, 7.543], [3.049, 3.797, 9.579], [5.656, 6.439, 7.354], [0.489, 8.842, 11.392], [4.059, 3.789, 8.206], [3.473, 1.74, 11.829], [3.146, 2.325, 10.376], [7.582, 3.393, 9.436], [4.502, 2.638, 5.814], [7.608, 0.792, 7.746], [0.862, 3.185, 7.742], [8.03, 2.126, 8.617], [7.049, 7.9, 11.152], [2.368, 8.491, 15.803], [9.826, 5.082, 10.7], [9.959, 5.845, 7.784], [2.048, 3.235, 6.642], [9.216, 9.53, 17.75], [10.395, 0.1, 8.179], [6.946, 6.955, 9.731], [1.39, 3.783, 9.169], [3.802, 5.15, 6.01], [3.949, 9.788, 9.572], [4.027, 0.219, 11.911], [8.996, 0.065, 7.317], [0.59, 4.59, 11.576], [8.133, 4.769, 12.936], [0.916, 9.347, 7.918], [1.278, 5.151, 12.97], [7.064, 1.471, 12.786], [5.741, 8.875, 11.006], [6.688, 1.162, 6.43], [1.414, 6.776, 12.742], [2.917, 7.122, 7.526], [8.745, 5.734, 11.738], [7.295, 1.207, 15.312], [1.248, 3.443, 17.946], [9.33, 5.236, 17.092], [6.789, -0.114, 22.56], [7.692, 4.432, 16.101], [7.088, 8.882, 15.853], [8.719, 5.663, 20.919], [9.228, 7.156, 18.796], [3.711, 2.651, 15.046], [9.983, 3.622, 20.178], [7.938, 5.532, 14.317], [8.41, 0.744, 16.952], [8.5, 7.66, 16.916], [6.542, 4.263, 12.567], [0.377, 4.15, 16.16], [5.526, 6.017, 17.919], [0.251, 1.997, 19.165], [5.317, 5.463, 21.429], [4.888, 0.207, 16.133], [5.641, 1.927, 19.647], [6.043, 3.53, 15.071], [3.63, 9.054, 21.387], [5.493, 9.523, 17.68], [10.359, 5.55, 19.617], [7.656, 7.241, 20.213], [2.711, 4.497, 13.218], [8.909, 3.337, 12.805], [1.147, 8.136, 18.036], [6.701, 4.464, 22.403], [4.749, 6.043, 14.501], [0.421, 7.164, 20.683], [5.549, 9.505, 21.369], [5.313, 2.152, 16.441], [6.754, 7.942, 18.451], [7.463, 2.329, 20.47], [6.329, 5.701, 19.697], [2.307, 1.787, 12.933], [3.756, 5.112, 17.705], [2.041, 2.126, 20.304], [3.743, 7.171, 19.144], [2.793, 0.198, 20.132], [6.115, 7.533, 21.539], [4.701, 7.695, 16.789], [8.79, 1.611, 14.015], [4.212, 2.338, 18.17], [6.435, -0.082, 19.752], [4.675, 3.75, 20.406], [6.34, 4.019, 17.538], [3.563, 6.194, 21.931], [2.979, 3.764, 19.136], [1.058, 2.541, 15.13], [0.675, 9.63, 16.544], [8.598, 8.92, 20.831], [9.942, 0.454, 20.274], [1.074, 0.33, 18.153], [8.954, 2.05, 22.509], [10.026, 8.06, 15.767], [1.89, 5.289, 19.897], [4.51, 0.94, 20.956], [2.718, 7.055, 17.318], [6.91, 6.359, 16.357], [8.231, 0.578, 21.39], [1.534, 5.78, 16.389], [10.28, 8.965, 19.604], [8.356, 3.705, 21.604], [9.241, 2.174, 17.874], [3.896, 9.984, 18.648], [6.542, 1.153, 17.785], [2.513, 7.321, 20.687], [1.508, 9.253, 20.435], [4.575, 4.244, 13.882], [6.055, 7.473, 14.627], [4.613, 8.947, 14.2], [3.344, 6.726, 9.948], [9.899, 2.332, 11.39], [0.642, 6.806, 14.993], [6.111, 10.349, 14.75], [8.387, 8.836, 11.08]]}, "run_times": ["melt and quench of 2 cells with the learned potential PET-MAD, 64 runs (150 atoms): 2,123 to 4,184 s each on 4 vCPUs (AMD EPYC, Intel Xeon).", "r²SCAN relaxation, 127 runs (150 atoms): 63 to 584 s each on 16 vCPUs (AMD EPYC, Intel Xeon).", "HSE06 single point, 4 runs (150 atoms): 293 to 664 s each on 16 vCPUs (AMD EPYC)."]}